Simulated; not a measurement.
{"formula": "Cu2UBr6", "space_group": "C2/c", "property": "Bader charges", "method": {"name": "r²SCAN+rVV10, with Bader's analysis of the density", "program": "our DFT code", "known_error": "In our tests on over 100 crystals, our DFT code's and VASP's mean charges of an element differed by 0.01 e in the median, and by about 0.3 e at most, in perchlorates, where our DFT code's match a calculation with all the electrons."}, "notes": ["A Bader charge is not an oxidation state: in a salt it's usually smaller, and in an alloy it also counts how the atoms share the space.", "Our own script averages the atoms' charges, and gives any maximum of the density on a bond between two like atoms of a non-metal or metalloid to those atoms.", "The values leave out spin–orbit coupling.", "The remaining notes are on the crystal's structure and ground state.", "A partly filled 5f shell has several states in r²SCAN, and a calculation can end in one that is up to 0.1 eV per atom above the lowest, with another gap and another ranking of the magnetic orders.", "The ground state's moments on uranium are the spins alone, without the orbital moments that spin–orbit coupling brings. The real moments on uranium, and their order, may be quite different, or they may vanish.", "r²SCAN puts the filled 5f levels of uranium too high and the empty ones too low, so the real gap may be much wider than r²SCAN's, as it was by 1.5 to 2 eV in our tests of three dioxides.", "With spin–orbit coupling a gap in r²SCAN+rVV10 is usually too narrow, so it needn't be nearer the real one than the gap without.", "r²SCAN+rVV10 can choose the wrong magnetic order, or give one to a crystal that really has none."], "caution": "The crystal's structure or ground state is in some doubt; see the notes after the results.", "values": {"mean_charges_e": {"Cu": 0.5, "U": 2.15, "Br": -0.52}, "mean_basin_volumes_Å3": {"Cu": 14.8, "U": 20.0, "Br": 35.3}}, "structure": {"cell": {"a": 14.474, "b": 11.937, "c": 6.763, "beta": 116.12}, "sites": [["Cu", "8f", 0.2214, 0.1489, 0.0641], ["U", "4e", 0, 0.7503, 0.25], ["Br", "8f", 0.1181, 0.421, 0.6862], ["Br", "8f", 0.1272, 0.0846, 0.7011], ["Br", "8f", 0.1254, 0.2543, 0.2025]], "relaxed_in": "r²SCAN+rVV10", "starting_structure": "a guess, made by putting other elements into another crystal's structure, and relaxing or resizing it with learned potentials"}, "ground_state": {"method": "r²SCAN+rVV10", "program": "our DFT code", "energy_above_hull_meV_per_atom": 0, "magnetic_order": "antiferromagnetic", "kind_of_order_is_decided_in_this_method": false}, "notes_on_the_results": {"notes": ["The remaining notes are on the crystal's structure and ground state.", "In its magnetic order, a distortion strains the crystal by up to 0.3% and shifts atoms by up to 0.02 Å, which is averaged out in the structure that is given.", "The ground state's band edges weren't searched for again with spin–orbit coupling, so its gap with that may be too wide."]}, "run_times": {"this_property": ["Our DFT code, r²SCAN+rVV10 single point with Bader charges (36 atoms, 48 k-points, spin-polarised): 97 s on 16 vCPUs (Intel Xeon)."]}}